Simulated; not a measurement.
{"formula": "C13H12F3IN2", "space_group": "P-1", "property": "orbital make-up of the electronic states", "method": {"name": "r²SCAN+rVV10, with Löwdin's projections of the states", "program": "our DFT code", "known_error": "In our tests on 61 crystals, our DFT code and VASP agreed within 0.05 eV on a centre and 1 point on a share nine times in ten, but another choice of orbitals often changes a share by 10 to 60% of itself, and typically moves a centre by 0.1 eV, or by 0.3 for an early metal's d and 0.7 for a metal's p."}, "notes": ["Our DFT code projects the states on free atoms' orbitals, made orthogonal by Löwdin's method, and our own script averages over energy, so counts and shares are approximate.", "A shell's centre is the mean energy of the middle 80% of its filled states, over all its element's atoms, and its marks are the means around their 10% and 90% points. Its count includes its share of the bonds, so a formally empty shell has one too.", "What a shell has below the lowest energy that is counted, as in the 2s bands of N, O and F, is left out, so its count can be short.", "Energies are from the valence-band top, and states are counted down to −12 eV. A shell may have gaps between its marks, so its centre is a mean and needn't be a level. Weight in a distant band can pull a mark far out, and the centre too.", "The shares of the highest filled and the lowest empty state are means over any states that are degenerate with them. Those within 0.3 eV can differ, since a flatter band nearby can outweigh that state.", "The rest of the states lies in shells that aren't named, such as most elements' outer s, or in no orbital, as between the atoms.", "These states are calculated without spin–orbit coupling, which would split I 5p.", "The remaining notes are on the crystal's structure and ground state.", "In a crystal of molecules, the gap in r²SCAN+rVV10 was typically 35 to 45% narrower than by G₀W₀ in our tests."], "structure": {"cell": {"a": 7.228, "b": 9.194, "c": 10.394, "alpha": 73.44, "beta": 83.01, "gamma": 79.34}, "sites": [["C", "2i", -0.0034, 0.3697, 0.1903], ["C", "2i", 0.0215, 0.6861, 0.381], ["C", "2i", 0.0445, 0.1997, 0.8892], ["C", "2i", 0.0412, 0.0967, 0.2865], ["C", "2i", 0.0825, 0.7616, 0.7345], ["C", "2i", 0.1405, 0.763, 0.1482], ["C", "2i", 0.1709, 0.7072, 0.284], ["C", "2i", 0.1613, 0.2769, 0.6588], ["C", "2i", 0.1839, 0.3528, 0.1435], ["C", "2i", 0.1962, 0.219, 0.7931], ["C", "2i", 0.2269, 0.0938, 0.2356], ["C", "2i", 0.3403, 0.8903, 0.6112], ["C", "2i", 0.3868, 0.6047, 0.7075], ["H", "2i", -0.0074, -0.0099, 0.3412], ["H", "2i", 0.0712, 0.1547, 0.9948], ["H", "2i", 0.0863, 0.5166, 0.8309], ["H", "2i", 0.2449, 0.4533, 0.0848], ["H", "2i", 0.261, 0.9528, 0.5232], ["H", "2i", 0.3224, 0.9849, 0.2518], ["H", "2i", 0.3403, 0.1908, 0.822], ["H", "2i", 0.3418, 0.5312, 0.6549], ["H", "2i", 0.3369, 0.9677, 0.6748], ["H", "2i", 0.3892, 0.5448, 0.8147], ["H", "2i", 0.4861, 0.858, 0.5768], ["H", "2i", 0.4703, 0.3769, 0.3305], ["N", "2i", 0.2647, 0.7524, 0.6855], ["N", "2i", 0.3014, 0.2183, 0.1648], ["I", "2i", 0.3755, 0.7832, 0.0051], ["F", "2i", 0.0537, 0.6323, 0.511], ["F", "2i", 0.3034, 0.2979, 0.5628], ["F", "2i", 0.3451, 0.674, 0.3272]], "relaxed_in": "r²SCAN+rVV10", "starting_structure": "a measured one from the Crystallography Open Database"}, "values": {"filled_shells": {"C 2p": {"electrons_per_atom": 2.7, "centre_eV": -5.52, "lower_mark_eV": -9.9, "upper_mark_eV": -1.6}, "H 1s": {"electrons_per_atom": 0.7, "centre_eV": -5.88, "lower_mark_eV": -9.7, "upper_mark_eV": -3.3}, "N 2p": {"electrons_per_atom": 3.3, "centre_eV": -4.23, "lower_mark_eV": -8.8, "upper_mark_eV": -0.2}, "I 5p": {"electrons_per_atom": 4.8, "centre_eV": -1.95, "lower_mark_eV": -4.8, "upper_mark_eV": -0.8}, "F 2p": {"electrons_per_atom": 5.2, "centre_eV": -6.93, "lower_mark_eV": -10.0, "upper_mark_eV": -4.1}}, "shares_within_0.3_eV_of_the_valence_band_top_percent": {"N 2p": 55, "C 2p": 31, "H 1s": 11, "I 5p": 2, "the rest": 1}, "shares_within_0.3_eV_of_the_conduction_band_bottom_percent": {"C 2p": 79, "I 5p": 4, "F 2p": 3, "N 2p": 3, "H 1s": 2, "the rest": 9}, "shares_of_the_highest_filled_state_percent": {"N 2p": 56, "C 2p": 29, "H 1s": 11, "I 5p": 2, "the rest": 2}, "shares_of_the_lowest_empty_state_percent": {"C 2p": 87, "F 2p": 3, "H 1s": 1, "the rest": 8}}, "ground_state": {"method": "r²SCAN+rVV10", "program": "our DFT code", "energy_above_hull_meV_per_atom": 329, "magnetic_order": "none"}, "run_times": {"this_property": ["Our DFT code, r²SCAN+rVV10 single point with density of states (62 atoms, 36 k-points, 336-point k-mesh for the density of states): 2.1 min on 16 vCPUs (AMD EPYC)."]}}